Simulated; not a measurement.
{"formula": "La5CS4", "space_group": "I4/m", "property": "Bader charges", "method": {"name": "r²SCAN, with Bader's analysis of the density", "program": "our DFT code", "known_error": "In our tests on over 100 crystals, our DFT code's and VASP's mean charges of an element differed by 0.01 e in the median, and by about 0.3 e at most, in perchlorates, where our DFT code's match a calculation with all the electrons."}, "notes": ["A Bader charge is not an oxidation state: in a salt it's usually smaller, and in an alloy it also counts how the atoms share the space.", "Our own script averages the atoms' charges, and gives any maximum of the density on a bond between two like atoms of a non-metal or metalloid to those atoms.", "Electrons between the atoms, as in an electride, count as an atom's unless the density has a maximum there."], "structure": {"cell": {"a": 9.216, "c": 5.847}, "sites": [["La", "2a", 0, 0, 0], ["La", "8h", 0.2231, 0.4076, 0], ["C", "2b", 0, 0, 0.5], ["S", "8h", 0.0951, 0.6985, 0]], "relaxed_in": "r²SCAN", "starting_structure": "a calculated one from the Alexandria database"}, "values": {"mean_charges_e": {"La": 1.63, "C": -2.1, "S": -1.51}, "mean_basin_volumes_Å3": {"La": 22.4, "C": 22.9, "S": 28.3}}, "ground_state": {"method": "r²SCAN", "program": "our DFT code", "energy_above_hull_meV_per_atom": 15, "magnetic_order": "none"}, "run_times": {"this_property": ["Our DFT code, r²SCAN single point with Bader charges (10 atoms, 360 k-points): 23 s on 4 vCPUs (AMD EPYC)."]}}